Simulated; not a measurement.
{"series": "Quadrupole couplings: single H atoms in oxygen vacancies in amorphous In–Zn oxide (In:Zn = 2:1)", "what_changes": "the site", "about": "These values are gathered from the members' own records, and the series may have further members that aren't given here. A pair of members is compared in the methods that have both. The methods disagree on it if two put it in opposite orders, each by more than any stated margin, and it's otherwise too close to tell if one is within that margin. Signs are counted likewise. A percentage is null where the mean size is within the margin. Agreement between methods doesn't show that they're right.", "quantities": [{"quantity": "the size of ²H's C_Q at an H on metal at charge −1 (with two electrons trapped on metals), in MHz", "methods_and_checks": ["Plane-wave PAW DFT in VASP 6.6.1, with the potentials In_d, Ga_d_GW, Zn, O and H, at 450 eV, in a periodic amorphous cell of about 72 metal atoms, made self-consistent at the one k-point (¼, ¼, ¼). Each run begins with a rough one in PBEsol, which in a charged cell gives a BRMIX warning, as it starts from neutral atoms. Every run is a single point at a structure that r²SCAN relaxed in our DFT code, in a cell that a learned potential had quenched. A defect's structure is a minimum from a search about one site. It needn't be the lowest there, nor its charge the stable one. The cell has one defect for about 100 O, and a uniform background cancels any charge. Its O are matched to the perfect film's by the least movement, which also names any vacant site, and a distance from the defect is from the nearest of that site and its H. r²SCAN and LAK are meta-GGAs, and HSE06 is a screened hybrid. A quadrupole coupling, as NMR sees it, is C_Q = eQV_zz/h, where V_zz is the largest principal value in size of the electric field gradient at the nucleus, with the atoms at rest and no spin. η is that tensor's asymmetry, from 0 to 1, and near 1 the sign of C_Q means little. Q is 2.85783 for ²H, −25.58 for ¹⁷O, 772 for ¹¹⁵In, 107 for ⁷¹Ga and 122 for ⁶⁷Zn, in mb (Pyykkö, Mol. Phys. 116, 1328, 2018), the last good to 8%. The cores are frozen, so their polarisation is left out. The atoms described are any H, any hydroxyl's O, the nearest metal to any H on metal and, where electrons are trapped, the nearby metal or pair of metals whose spheres gain most s electrons in r²SCAN. Beside an H, those must also match the metals that hold the electrons in our DFT code. If that leaves no O or no metal, the most changed one is added, which is that within 4 Å whose 1s level the defect moves most, up or down. In, Ga and Zn count as bonded to O within 2.65, 2.35 and 2.5 Å, and to H within 2.45, 2.2 and 2.25, and H to O within 1.3. Against PySCF's r²SCAN with all electrons in 11 small molecules, the gradients at In, Ga and Zn were on average 10 to 12% too small with the usual potentials, and 2 to 4% with semicore ones, which free the next s and p shells. With either they were about 4% too small at O, and 3% too large at H. In four cells of amorphous InGaZnO₄, semicore potentials raised In's by 10%, Ga's by 9% and Zn's by 4%. No value here is corrected for that. In five defects' cells with the usual potentials, a cutoff of 600 eV or four k-points moved an element's in r²SCAN by under 1% on average. No larger cell was tried, and no second code has repeated a film. Against seven measured couplings of Zn, Ga and O in crystalline oxides and hydroxides, r²SCAN's median miss was 20%, which misses our bar of 15%, LAK's 20% and HSE06's 18%. r²SCAN's were 20 to 26% too small at three Ga, 43% at the one Zn, and up to 17% too large at three O. With semicore potentials, which we tried afterwards, its median miss was 18%. We found none at In or H, or in a film."], "members": [{"note": "Its form is shallow in r²SCAN, and may ionise in a larger cell. Its form leaves a lasting rearrangement of the film. Its form is of a sort that in HSE06 is almost never as stable as charge +1, except in Ga-rich films with no In. Its form relaxes to another structure in HSE06.", "r²SCAN": 0.056, "LAK": 0.059, "HSE06": 0.058}, {"note": "Its form is shallow in r²SCAN, and may ionise in a larger cell. Its form is of a sort that in HSE06 is almost never as stable as charge +1, except in Ga-rich films with no In. Its form relaxes to another structure in HSE06.", "r²SCAN": 0.049, "LAK": 0.05, "HSE06": 0.051}, {"note": "Its form is shallow in r²SCAN, and may ionise in a larger cell. Its form leaves a lasting rearrangement of the film. Its form lies over another that a wider search found at its site. Its form is of a sort that in HSE06 is almost never as stable as charge +1, except in Ga-rich films with no In.", "r²SCAN": 0.053, "LAK": 0.054, "HSE06": 0.054}, {"note": "Its form is shallow in r²SCAN, and may ionise in a larger cell. Its form is of a sort that in HSE06 is almost never as stable as charge +1, except in Ga-rich films with no In.", "r²SCAN": 0.032, "LAK": 0.033, "HSE06": 0.033}, {"note": "Its form is shallow in r²SCAN, and may ionise in a larger cell. Its form lies over another that a wider search found at its site. Its form is of a sort that in HSE06 is almost never as stable as charge +1, except in Ga-rich films with no In.", "r²SCAN": 0.052, "LAK": 0.054, "HSE06": 0.055}, {"note": "Its form is shallow in r²SCAN, and may ionise in a larger cell. Its form leaves a lasting rearrangement of the film. Its form lies over another that a wider search found at its site. Its form is of a sort that in HSE06 is almost never as stable as charge +1, except in Ga-rich films with no In.", "r²SCAN": 0.062, "LAK": 0.064, "HSE06": 0.063}, {"note": "Its form is shallow in r²SCAN, and may ionise in a larger cell. Its form leaves a lasting rearrangement of the film. Its form lies over another that a wider search found at its site. Its form is of a sort that in HSE06 is almost never as stable as charge +1, except in Ga-rich films with no In.", "r²SCAN": 0.032, "LAK": 0.034, "HSE06": 0.033}, {"note": "Its form is shallow in r²SCAN, and may ionise in a larger cell. Its form lies over another that a wider search found at its site. Its form is of a sort that in HSE06 is almost never as stable as charge +1, except in Ga-rich films with no In.", "r²SCAN": 0.04, "LAK": 0.042, "HSE06": 0.042}, {"note": "Its form is shallow in r²SCAN, and may ionise in a larger cell. Its form is of a sort that in HSE06 is almost never as stable as charge +1, except in Ga-rich films with no In.", "r²SCAN": 0.051, "LAK": 0.053, "HSE06": 0.052}, {"note": "Its form is shallow in r²SCAN, and may ionise in a larger cell. Its form is of a sort that in HSE06 is almost never as stable as charge +1, except in Ga-rich films with no In. Its form relaxes to another structure in HSE06.", "r²SCAN": 0.051, "LAK": 0.052, "HSE06": 0.053}, {"note": "Its form is shallow in r²SCAN, and may ionise in a larger cell. Its form leaves a lasting rearrangement of the film. Its form lies over another that a wider search found at its site. Its form is of a sort that in HSE06 is almost never as stable as charge +1, except in Ga-rich films with no In. Its form relaxes to another structure in HSE06.", "r²SCAN": 0.055, "LAK": 0.056, "HSE06": 0.057}, {"note": "Its form is shallow in r²SCAN, and may ionise in a larger cell. Its form lies over another that a wider search found at its site. Its form is of a sort that in HSE06 is almost never as stable as charge +1, except in Ga-rich films with no In. Its form relaxes to another structure in HSE06.", "r²SCAN": 0.048, "LAK": 0.051, "HSE06": 0.049}, {"note": "Its form is shallow in r²SCAN, and may ionise in a larger cell. Its form is of a sort that in HSE06 is almost never as stable as charge +1, except in Ga-rich films with no In. Its form relaxes to another structure in HSE06.", "r²SCAN": 0.026, "LAK": 0.028, "HSE06": 0.027}, {"note": "Its form is shallow in r²SCAN, and may ionise in a larger cell. Its form is of a sort that in HSE06 is almost never as stable as charge +1, except in Ga-rich films with no In.", "r²SCAN": 0.04, "LAK": 0.042, "HSE06": 0.042}, {"note": "Its form is shallow in r²SCAN, and may ionise in a larger cell. Its form is of a sort that in HSE06 is almost never as stable as charge +1, except in Ga-rich films with no In.", "r²SCAN": 0.067, "LAK": 0.07, "HSE06": 0.067}, {"note": "Its form is shallow in r²SCAN, and may ionise in a larger cell. Its form is of a sort that in HSE06 is almost never as stable as charge +1, except in Ga-rich films with no In.", "r²SCAN": 0.061, "LAK": 0.063, "HSE06": 0.062}, {"note": "Its form is shallow in r²SCAN, and may ionise in a larger cell. Its form lies over another that a wider search found at its site. Its form is of a sort that in HSE06 is almost never as stable as charge +1, except in Ga-rich films with no In.", "r²SCAN": 0.06, "LAK": 0.062, "HSE06": 0.061}, {"note": "Its form leaves a lasting rearrangement of the film. Its form is of a sort that in HSE06 is almost never as stable as charge +1, except in Ga-rich films with no In.", "r²SCAN": 0.041, "LAK": 0.042, "HSE06": 0.042}, {"note": "Its form lies over another that a wider search found at its site. Its form is of a sort that in HSE06 is almost never as stable as charge +1, except in Ga-rich films with no In.", "r²SCAN": 0.037, "LAK": 0.038, "HSE06": 0.039}, {"note": "Its form is shallow in r²SCAN, and may ionise in a larger cell. Its form lies over another that a wider search found at its site. Its form is of a sort that in HSE06 is almost never as stable as charge +1, except in Ga-rich films with no In.", "r²SCAN": 0.049, "LAK": 0.052, "HSE06": 0.05}, {"note": "Its form is shallow in r²SCAN, and may ionise in a larger cell. Its form lies over another that a wider search found at its site. Its form is of a sort that in HSE06 is almost never as stable as charge +1, except in Ga-rich films with no In.", "r²SCAN": 0.026, "LAK": 0.027, "HSE06": 0.028}, {"note": "Its form is shallow in r²SCAN, and may ionise in a larger cell. Its form leaves a lasting rearrangement of the film. Its form lies over another that a wider search found at its site. Its form is of a sort that in HSE06 is almost never as stable as charge +1, except in Ga-rich films with no In.", "r²SCAN": 0.077, "LAK": 0.08, "HSE06": 0.08}], "agreement": {"margin": 0.002, "all methods": {"on_each_member's_sign": {"agree": 22, "disagree": 0}, "on_each_pair's_order": {"agree": 203, "disagree": 0, "too_close_to_tell": 28}}, "LAK against r²SCAN": {"on_each_member's_sign": {"agree": 22, "disagree": 0}, "on_each_pair's_order": {"agree": 203, "disagree": 0, "too_close_to_tell": 28}, "mean_difference": 0.00186, "mean_absolute_difference_as_percent_of_the_mean_size": 3.8, "mean_absolute_difference_in_changes_between_members_as_percent_of_their_mean_size": 5.6}, "HSE06 against r²SCAN": {"on_each_member's_sign": {"agree": 22, "disagree": 0}, "on_each_pair's_order": {"agree": 207, "disagree": 0, "too_close_to_tell": 24}, "mean_difference": 0.0015, "mean_absolute_difference_as_percent_of_the_mean_size": 3.1, "mean_absolute_difference_in_changes_between_members_as_percent_of_their_mean_size": 5.1}}}, {"quantity": "the size of ²H's C_Q at an H on metal at charge +1, in MHz", "methods_and_checks": ["Plane-wave PAW DFT in VASP 6.6.1, with the potentials In_d, Ga_d_GW, Zn, O and H, at 450 eV, in a periodic amorphous cell of about 72 metal atoms, made self-consistent at the one k-point (¼, ¼, ¼). Each run begins with a rough one in PBEsol, which in a charged cell gives a BRMIX warning, as it starts from neutral atoms. Every run is a single point at a structure that r²SCAN relaxed in our DFT code, in a cell that a learned potential had quenched. A defect's structure is a minimum from a search about one site. It needn't be the lowest there, nor its charge the stable one. The cell has one defect for about 100 O, and a uniform background cancels any charge. Its O are matched to the perfect film's by the least movement, which also names any vacant site, and a distance from the defect is from the nearest of that site and its H. r²SCAN and LAK are meta-GGAs, and HSE06 is a screened hybrid. A quadrupole coupling, as NMR sees it, is C_Q = eQV_zz/h, where V_zz is the largest principal value in size of the electric field gradient at the nucleus, with the atoms at rest and no spin. η is that tensor's asymmetry, from 0 to 1, and near 1 the sign of C_Q means little. Q is 2.85783 for ²H, −25.58 for ¹⁷O, 772 for ¹¹⁵In, 107 for ⁷¹Ga and 122 for ⁶⁷Zn, in mb (Pyykkö, Mol. Phys. 116, 1328, 2018), the last good to 8%. The cores are frozen, so their polarisation is left out. The atoms described are any H, any hydroxyl's O, the nearest metal to any H on metal and, where electrons are trapped, the nearby metal or pair of metals whose spheres gain most s electrons in r²SCAN. Beside an H, those must also match the metals that hold the electrons in our DFT code. If that leaves no O or no metal, the most changed one is added, which is that within 4 Å whose 1s level the defect moves most, up or down. In, Ga and Zn count as bonded to O within 2.65, 2.35 and 2.5 Å, and to H within 2.45, 2.2 and 2.25, and H to O within 1.3. Against PySCF's r²SCAN with all electrons in 11 small molecules, the gradients at In, Ga and Zn were on average 10 to 12% too small with the usual potentials, and 2 to 4% with semicore ones, which free the next s and p shells. With either they were about 4% too small at O, and 3% too large at H. In four cells of amorphous InGaZnO₄, semicore potentials raised In's by 10%, Ga's by 9% and Zn's by 4%. No value here is corrected for that. In five defects' cells with the usual potentials, a cutoff of 600 eV or four k-points moved an element's in r²SCAN by under 1% on average. No larger cell was tried, and no second code has repeated a film. Against seven measured couplings of Zn, Ga and O in crystalline oxides and hydroxides, r²SCAN's median miss was 20%, which misses our bar of 15%, LAK's 20% and HSE06's 18%. r²SCAN's were 20 to 26% too small at three Ga, 43% at the one Zn, and up to 17% too large at three O. With semicore potentials, which we tried afterwards, its median miss was 18%. We found none at In or H, or in a film."], "members": [{"note": "Its form leaves a lasting rearrangement of the film.", "r²SCAN": 0.065, "LAK": 0.068, "HSE06": 0.067}, {"r²SCAN": 0.063, "LAK": 0.065, "HSE06": 0.065}, {"r²SCAN": 0.066}, {"r²SCAN": 0.063, "LAK": 0.065, "HSE06": 0.066}, {"r²SCAN": 0.058, "LAK": 0.059, "HSE06": 0.059}, {"r²SCAN": 0.048, "LAK": 0.05, "HSE06": 0.049}, {"r²SCAN": 0.057, "LAK": 0.059, "HSE06": 0.058}, {"note": "Its form leaves a lasting rearrangement of the film. Its form relaxes to another structure in HSE06.", "r²SCAN": 0.044, "LAK": 0.045, "HSE06": 0.045}, {"r²SCAN": 0.041, "LAK": 0.043, "HSE06": 0.042}, {"r²SCAN": 0.034, "LAK": 0.036, "HSE06": 0.036}, {"r²SCAN": 0.022, "LAK": 0.022, "HSE06": 0.023}, {"r²SCAN": 0.04, "LAK": 0.042, "HSE06": 0.041}, {"note": "Its form leaves a lasting rearrangement of the film.", "r²SCAN": 0.054, "LAK": 0.056, "HSE06": 0.055}, {"note": "Its form relaxes to another structure in HSE06.", "r²SCAN": 0.041, "LAK": 0.043, "HSE06": 0.042}, {"note": "Its form relaxes to another structure in HSE06.", "r²SCAN": 0.065, "LAK": 0.067, "HSE06": 0.066}, {"r²SCAN": 0.057, "LAK": 0.059, "HSE06": 0.058}, {"r²SCAN": 0.039, "LAK": 0.041, "HSE06": 0.04}, {"note": "Its form lies over another that a wider search found at its site.", "LAK": 0.07}, {"note": "Its form leaves a lasting rearrangement of the film. Its form lies over another that a wider search found at its site.", "r²SCAN": 0.061, "LAK": 0.064, "HSE06": 0.063}, {"r²SCAN": 0.037, "LAK": 0.039, "HSE06": 0.038}, {"note": "Its form leaves a lasting rearrangement of the film.", "r²SCAN": 0.043, "LAK": 0.045, "HSE06": 0.044}, {"r²SCAN": 0.057, "LAK": 0.06, "HSE06": 0.059}, {"note": "Its form leaves a lasting rearrangement of the film.", "r²SCAN": 0.048, "LAK": 0.051, "HSE06": 0.05}, {"note": "Its form leaves a lasting rearrangement of the film.", "r²SCAN": 0.084, "LAK": 0.086, "HSE06": 0.086}]}, {"quantity": "the size of ¹¹⁵In's C_Q at the nearest metal to an H on metal at charge −1 (with two electrons trapped on metals), in MHz", "methods_and_checks": ["Plane-wave PAW DFT in VASP 6.6.1, with the potentials In_d, Ga_d_GW, Zn, O and H, at 450 eV, in a periodic amorphous cell of about 72 metal atoms, made self-consistent at the one k-point (¼, ¼, ¼). Each run begins with a rough one in PBEsol, which in a charged cell gives a BRMIX warning, as it starts from neutral atoms. Every run is a single point at a structure that r²SCAN relaxed in our DFT code, in a cell that a learned potential had quenched. A defect's structure is a minimum from a search about one site. It needn't be the lowest there, nor its charge the stable one. The cell has one defect for about 100 O, and a uniform background cancels any charge. Its O are matched to the perfect film's by the least movement, which also names any vacant site, and a distance from the defect is from the nearest of that site and its H. r²SCAN and LAK are meta-GGAs, and HSE06 is a screened hybrid. A quadrupole coupling, as NMR sees it, is C_Q = eQV_zz/h, where V_zz is the largest principal value in size of the electric field gradient at the nucleus, with the atoms at rest and no spin. η is that tensor's asymmetry, from 0 to 1, and near 1 the sign of C_Q means little. Q is 2.85783 for ²H, −25.58 for ¹⁷O, 772 for ¹¹⁵In, 107 for ⁷¹Ga and 122 for ⁶⁷Zn, in mb (Pyykkö, Mol. Phys. 116, 1328, 2018), the last good to 8%. The cores are frozen, so their polarisation is left out. The atoms described are any H, any hydroxyl's O, the nearest metal to any H on metal and, where electrons are trapped, the nearby metal or pair of metals whose spheres gain most s electrons in r²SCAN. Beside an H, those must also match the metals that hold the electrons in our DFT code. If that leaves no O or no metal, the most changed one is added, which is that within 4 Å whose 1s level the defect moves most, up or down. In, Ga and Zn count as bonded to O within 2.65, 2.35 and 2.5 Å, and to H within 2.45, 2.2 and 2.25, and H to O within 1.3. Against PySCF's r²SCAN with all electrons in 11 small molecules, the gradients at In, Ga and Zn were on average 10 to 12% too small with the usual potentials, and 2 to 4% with semicore ones, which free the next s and p shells. With either they were about 4% too small at O, and 3% too large at H. In four cells of amorphous InGaZnO₄, semicore potentials raised In's by 10%, Ga's by 9% and Zn's by 4%. No value here is corrected for that. In five defects' cells with the usual potentials, a cutoff of 600 eV or four k-points moved an element's in r²SCAN by under 1% on average. No larger cell was tried, and no second code has repeated a film. Against seven measured couplings of Zn, Ga and O in crystalline oxides and hydroxides, r²SCAN's median miss was 20%, which misses our bar of 15%, LAK's 20% and HSE06's 18%. r²SCAN's were 20 to 26% too small at three Ga, 43% at the one Zn, and up to 17% too large at three O. With semicore potentials, which we tried afterwards, its median miss was 18%. We found none at In or H, or in a film."], "members": [{"member": "cell 1, site 102, In 22 (4 O and 1 H)", "note": "Its form is shallow in r²SCAN, and may ionise in a larger cell. Its form leaves a lasting rearrangement of the film. Its form is of a sort that in HSE06 is almost never as stable as charge +1, except in Ga-rich films with no In. Its form relaxes to another structure in HSE06.", "r²SCAN": 184.0, "LAK": 182.0, "HSE06": 193.0}, {"member": "cell 1, site 95, In 18 (4 O and 1 H)", "note": "Its form is shallow in r²SCAN, and may ionise in a larger cell. Its form leaves a lasting rearrangement of the film. Its form lies over another that a wider search found at its site. Its form is of a sort that in HSE06 is almost never as stable as charge +1, except in Ga-rich films with no In.", "r²SCAN": 221.0, "LAK": 216.0, "HSE06": 236.0}, {"member": "cell 1, site 95, from a later search, In 41 (5 O and 1 H)", "note": "Its form is shallow in r²SCAN, and may ionise in a larger cell. Its form is of a sort that in HSE06 is almost never as stable as charge +1, except in Ga-rich films with no In.", "r²SCAN": 94.0, "LAK": 95.0, "HSE06": 100.0}, {"member": "cell 3, site 147, In 22 (5 O and 1 H)", "note": "Its form is shallow in r²SCAN, and may ionise in a larger cell. Its form is of a sort that in HSE06 is almost never as stable as charge +1, except in Ga-rich films with no In.", "r²SCAN": 433.0, "LAK": 432.0, "HSE06": 451.0}, {"member": "cell 5, site 150, In 46 (4 O and 1 H)", "note": "Its form is shallow in r²SCAN, and may ionise in a larger cell. Its form lies over another that a wider search found at its site. Its form is of a sort that in HSE06 is almost never as stable as charge +1, except in Ga-rich films with no In. Its form relaxes to another structure in HSE06.", "r²SCAN": 346.0, "LAK": 344.0, "HSE06": 362.0}, {"member": "cell 5, site 150, from a later search, In 19 (5 O and 1 H)", "note": "Its form is shallow in r²SCAN, and may ionise in a larger cell. Its form is of a sort that in HSE06 is almost never as stable as charge +1, except in Ga-rich films with no In. Its form relaxes to another structure in HSE06.", "r²SCAN": 268.0, "LAK": 264.0, "HSE06": 281.0}, {"member": "cell 5, site 156, In 31 (5 O and 1 H)", "note": "Its form is shallow in r²SCAN, and may ionise in a larger cell. Its form is of a sort that in HSE06 is almost never as stable as charge +1, except in Ga-rich films with no In.", "r²SCAN": 175.0, "LAK": 174.0, "HSE06": 189.0}, {"member": "cell 6, site 154, In 6 (3 O and 1 H)", "note": "Its form is shallow in r²SCAN, and may ionise in a larger cell. Its form is of a sort that in HSE06 is almost never as stable as charge +1, except in Ga-rich films with no In.", "r²SCAN": 331.0, "LAK": 327.0, "HSE06": 352.0}, {"member": "cell 6, site 158, In 1 (4 O and 1 H)", "note": "Its form is shallow in r²SCAN, and may ionise in a larger cell. Its form is of a sort that in HSE06 is almost never as stable as charge +1, except in Ga-rich films with no In.", "r²SCAN": 155.0, "LAK": 154.0, "HSE06": 163.0}, {"member": "cell 6, site 77, In 41 (4 O and 1 H)", "note": "Its form is shallow in r²SCAN, and may ionise in a larger cell. Its form lies over another that a wider search found at its site. Its form is of a sort that in HSE06 is almost never as stable as charge +1, except in Ga-rich films with no In.", "r²SCAN": 299.0, "LAK": 296.0, "HSE06": 311.0}, {"member": "cell 8, site 113, In 26 (4 O and 1 H)", "note": "Its form is shallow in r²SCAN, and may ionise in a larger cell. Its form lies over another that a wider search found at its site. Its form is of a sort that in HSE06 is almost never as stable as charge +1, except in Ga-rich films with no In.", "r²SCAN": 438.0, "LAK": 431.0, "HSE06": 463.0}, {"member": "cell 8, site 97, In 32 (4 O and 1 H)", "note": "Its form is shallow in r²SCAN, and may ionise in a larger cell. Its form leaves a lasting rearrangement of the film. Its form lies over another that a wider search found at its site. Its form is of a sort that in HSE06 is almost never as stable as charge +1, except in Ga-rich films with no In.", "r²SCAN": 170.0, "LAK": 168.0, "HSE06": 183.0}], "agreement": {"margin": 2.0, "all methods": {"on_each_member's_sign": {"agree": 12, "disagree": 0}, "on_each_pair's_order": {"agree": 65, "disagree": 0, "too_close_to_tell": 1}}, "LAK against r²SCAN": {"on_each_member's_sign": {"agree": 12, "disagree": 0}, "on_each_pair's_order": {"agree": 65, "disagree": 0, "too_close_to_tell": 1}, "mean_difference": -2.58, "mean_absolute_difference_as_percent_of_the_mean_size": 1.1, "mean_absolute_difference_in_changes_between_members_as_percent_of_their_mean_size": 1.9}, "HSE06 against r²SCAN": {"on_each_member's_sign": {"agree": 12, "disagree": 0}, "on_each_pair's_order": {"agree": 66, "disagree": 0}, "mean_difference": 14.2, "mean_absolute_difference_as_percent_of_the_mean_size": 5.5, "mean_absolute_difference_in_changes_between_members_as_percent_of_their_mean_size": 4.8}}}, {"quantity": "the size of ¹¹⁵In's C_Q at the nearest metal to an H on metal at charge +1, in MHz", "methods_and_checks": ["Plane-wave PAW DFT in VASP 6.6.1, with the potentials In_d, Ga_d_GW, Zn, O and H, at 450 eV, in a periodic amorphous cell of about 72 metal atoms, made self-consistent at the one k-point (¼, ¼, ¼). Each run begins with a rough one in PBEsol, which in a charged cell gives a BRMIX warning, as it starts from neutral atoms. Every run is a single point at a structure that r²SCAN relaxed in our DFT code, in a cell that a learned potential had quenched. A defect's structure is a minimum from a search about one site. It needn't be the lowest there, nor its charge the stable one. The cell has one defect for about 100 O, and a uniform background cancels any charge. Its O are matched to the perfect film's by the least movement, which also names any vacant site, and a distance from the defect is from the nearest of that site and its H. r²SCAN and LAK are meta-GGAs, and HSE06 is a screened hybrid. A quadrupole coupling, as NMR sees it, is C_Q = eQV_zz/h, where V_zz is the largest principal value in size of the electric field gradient at the nucleus, with the atoms at rest and no spin. η is that tensor's asymmetry, from 0 to 1, and near 1 the sign of C_Q means little. Q is 2.85783 for ²H, −25.58 for ¹⁷O, 772 for ¹¹⁵In, 107 for ⁷¹Ga and 122 for ⁶⁷Zn, in mb (Pyykkö, Mol. Phys. 116, 1328, 2018), the last good to 8%. The cores are frozen, so their polarisation is left out. The atoms described are any H, any hydroxyl's O, the nearest metal to any H on metal and, where electrons are trapped, the nearby metal or pair of metals whose spheres gain most s electrons in r²SCAN. Beside an H, those must also match the metals that hold the electrons in our DFT code. If that leaves no O or no metal, the most changed one is added, which is that within 4 Å whose 1s level the defect moves most, up or down. In, Ga and Zn count as bonded to O within 2.65, 2.35 and 2.5 Å, and to H within 2.45, 2.2 and 2.25, and H to O within 1.3. Against PySCF's r²SCAN with all electrons in 11 small molecules, the gradients at In, Ga and Zn were on average 10 to 12% too small with the usual potentials, and 2 to 4% with semicore ones, which free the next s and p shells. With either they were about 4% too small at O, and 3% too large at H. In four cells of amorphous InGaZnO₄, semicore potentials raised In's by 10%, Ga's by 9% and Zn's by 4%. No value here is corrected for that. In five defects' cells with the usual potentials, a cutoff of 600 eV or four k-points moved an element's in r²SCAN by under 1% on average. No larger cell was tried, and no second code has repeated a film. Against seven measured couplings of Zn, Ga and O in crystalline oxides and hydroxides, r²SCAN's median miss was 20%, which misses our bar of 15%, LAK's 20% and HSE06's 18%. r²SCAN's were 20 to 26% too small at three Ga, 43% at the one Zn, and up to 17% too large at three O. With semicore potentials, which we tried afterwards, its median miss was 18%. We found none at In or H, or in a film."], "members": [{"member": "cell 1, site 102, In 22 (4 O and 1 H)", "note": "Its form leaves a lasting rearrangement of the film.", "r²SCAN": 290.0, "LAK": 286.0, "HSE06": 304.0}, {"member": "cell 1, site 95, In 25 (4 O and 1 H)", "r²SCAN": 182.0, "LAK": 179.0, "HSE06": 188.0}, {"member": "cell 2, site 93, In 2 (5 O and 1 H)", "r²SCAN": 352.0, "LAK": 350.0, "HSE06": 366.0}, {"member": "cell 3, site 109, In 24 (4 O and 1 H)", "r²SCAN": 117.0, "LAK": 117.0, "HSE06": 122.0}, {"member": "cell 3, site 147, In 1 (4 O and 1 H)", "note": "Its form leaves a lasting rearrangement of the film. Its form relaxes to another structure in HSE06.", "r²SCAN": 233.0, "LAK": 233.0, "HSE06": 242.0}, {"member": "cell 3, site 156, In 44 (4 O and 1 H)", "r²SCAN": 151.0, "LAK": 149.0, "HSE06": 159.0}, {"member": "cell 4, site 82, In 31 (5 O and 1 H)", "r²SCAN": 171.0, "LAK": 169.0, "HSE06": 178.0}, {"member": "cell 5, site 150, In 46 (4 O and 1 H)", "note": "Its form relaxes to another structure in HSE06.", "r²SCAN": 181.0, "LAK": 179.0, "HSE06": 187.0}, {"member": "cell 5, site 156, In 31 (4 O and 1 H)", "note": "Its form relaxes to another structure in HSE06.", "r²SCAN": 236.0, "LAK": 232.0, "HSE06": 246.0}, {"member": "cell 6, site 154, In 2 (4 O and 1 H)", "r²SCAN": 207.0, "LAK": 207.0, "HSE06": 216.0}, {"member": "cell 6, site 158, In 11 (4 O and 1 H)", "r²SCAN": 166.0, "LAK": 163.0, "HSE06": 179.0}, {"member": "cell 7, site 121, In 33 (4 O and 1 H)", "note": "Its form leaves a lasting rearrangement of the film. Its form lies over another that a wider search found at its site.", "r²SCAN": 217.0, "LAK": 214.0, "HSE06": 226.0}, {"member": "cell 7, site 147, In 9 (5 O and 1 H)", "r²SCAN": 133.0, "LAK": 132.0, "HSE06": 138.0}, {"member": "cell 7, site 78, In 7 (4 O and 1 H)", "note": "Its form leaves a lasting rearrangement of the film.", "r²SCAN": 179.0, "LAK": 176.0, "HSE06": 189.0}, {"member": "cell 8, site 105, In 2 (5 O and 1 H)", "r²SCAN": 216.0, "LAK": 217.0, "HSE06": 223.0}, {"member": "cell 8, site 113, In 26 (5 O and 1 H)", "note": "Its form leaves a lasting rearrangement of the film.", "r²SCAN": 251.0, "LAK": 249.0, "HSE06": 268.0}, {"member": "cell 8, site 97, In 32 (4 O and 1 H)", "note": "Its form leaves a lasting rearrangement of the film.", "r²SCAN": 176.0, "LAK": 174.0, "HSE06": 187.0}], "agreement": {"margin": 2.0, "all methods": {"on_each_member's_sign": {"agree": 17, "disagree": 0}, "on_each_pair's_order": {"agree": 127, "disagree": 1, "too_close_to_tell": 8}}, "LAK against r²SCAN": {"on_each_member's_sign": {"agree": 17, "disagree": 0}, "on_each_pair's_order": {"agree": 131, "disagree": 0, "too_close_to_tell": 5}, "mean_difference": -1.88, "mean_absolute_difference_as_percent_of_the_mean_size": 1.0, "mean_absolute_difference_in_changes_between_members_as_percent_of_their_mean_size": 2.5}, "HSE06 against r²SCAN": {"on_each_member's_sign": {"agree": 17, "disagree": 0}, "on_each_pair's_order": {"agree": 128, "disagree": 0, "too_close_to_tell": 8}, "mean_difference": 9.41, "mean_absolute_difference_as_percent_of_the_mean_size": 4.6, "mean_absolute_difference_in_changes_between_members_as_percent_of_their_mean_size": 6.2}}}, {"quantity": "the size of ¹¹⁵In's C_Q at a metal with a share of the trapped electrons at charge −1 (with two electrons trapped on metals), in MHz", "methods_and_checks": ["Plane-wave PAW DFT in VASP 6.6.1, with the potentials In_d, Ga_d_GW, Zn, O and H, at 450 eV, in a periodic amorphous cell of about 72 metal atoms, made self-consistent at the one k-point (¼, ¼, ¼). Each run begins with a rough one in PBEsol, which in a charged cell gives a BRMIX warning, as it starts from neutral atoms. Every run is a single point at a structure that r²SCAN relaxed in our DFT code, in a cell that a learned potential had quenched. A defect's structure is a minimum from a search about one site. It needn't be the lowest there, nor its charge the stable one. The cell has one defect for about 100 O, and a uniform background cancels any charge. Its O are matched to the perfect film's by the least movement, which also names any vacant site, and a distance from the defect is from the nearest of that site and its H. r²SCAN and LAK are meta-GGAs, and HSE06 is a screened hybrid. A quadrupole coupling, as NMR sees it, is C_Q = eQV_zz/h, where V_zz is the largest principal value in size of the electric field gradient at the nucleus, with the atoms at rest and no spin. η is that tensor's asymmetry, from 0 to 1, and near 1 the sign of C_Q means little. Q is 2.85783 for ²H, −25.58 for ¹⁷O, 772 for ¹¹⁵In, 107 for ⁷¹Ga and 122 for ⁶⁷Zn, in mb (Pyykkö, Mol. Phys. 116, 1328, 2018), the last good to 8%. The cores are frozen, so their polarisation is left out. The atoms described are any H, any hydroxyl's O, the nearest metal to any H on metal and, where electrons are trapped, the nearby metal or pair of metals whose spheres gain most s electrons in r²SCAN. Beside an H, those must also match the metals that hold the electrons in our DFT code. If that leaves no O or no metal, the most changed one is added, which is that within 4 Å whose 1s level the defect moves most, up or down. In, Ga and Zn count as bonded to O within 2.65, 2.35 and 2.5 Å, and to H within 2.45, 2.2 and 2.25, and H to O within 1.3. Against PySCF's r²SCAN with all electrons in 11 small molecules, the gradients at In, Ga and Zn were on average 10 to 12% too small with the usual potentials, and 2 to 4% with semicore ones, which free the next s and p shells. With either they were about 4% too small at O, and 3% too large at H. In four cells of amorphous InGaZnO₄, semicore potentials raised In's by 10%, Ga's by 9% and Zn's by 4%. No value here is corrected for that. In five defects' cells with the usual potentials, a cutoff of 600 eV or four k-points moved an element's in r²SCAN by under 1% on average. No larger cell was tried, and no second code has repeated a film. Against seven measured couplings of Zn, Ga and O in crystalline oxides and hydroxides, r²SCAN's median miss was 20%, which misses our bar of 15%, LAK's 20% and HSE06's 18%. r²SCAN's were 20 to 26% too small at three Ga, 43% at the one Zn, and up to 17% too large at three O. With semicore potentials, which we tried afterwards, its median miss was 18%. We found none at In or H, or in a film."], "members": [{"member": "cell 1, site 102, In 28 (3 O)", "note": "Its form is shallow in r²SCAN, and may ionise in a larger cell. Its form leaves a lasting rearrangement of the film. Its form is of a sort that in HSE06 is almost never as stable as charge +1, except in Ga-rich films with no In. Its form relaxes to another structure in HSE06.", "r²SCAN": 353.0, "LAK": 360.0, "HSE06": 376.0}, {"member": "cell 1, site 108, In 45 (4 O)", "note": "Its form is shallow in r²SCAN, and may ionise in a larger cell. Its form is of a sort that in HSE06 is almost never as stable as charge +1, except in Ga-rich films with no In. Its form relaxes to another structure in HSE06.", "r²SCAN": 282.0, "LAK": 287.0, "HSE06": 305.0}, {"member": "cell 1, site 95, In 25 (3 O and 1 H)", "note": "Its form is shallow in r²SCAN, and may ionise in a larger cell. Its form leaves a lasting rearrangement of the film. Its form lies over another that a wider search found at its site. Its form is of a sort that in HSE06 is almost never as stable as charge +1, except in Ga-rich films with no In.", "r²SCAN": 183.0, "LAK": 189.0, "HSE06": 191.0}, {"member": "cell 1, site 95, from a later search, In 18 (4 O)", "note": "Its form is shallow in r²SCAN, and may ionise in a larger cell. Its form is of a sort that in HSE06 is almost never as stable as charge +1, except in Ga-rich films with no In.", "r²SCAN": 132.0, "LAK": 135.0, "HSE06": 139.0}, {"member": "cell 1, site 95, from a later search, In 25 (3 O)", "note": "Its form is shallow in r²SCAN, and may ionise in a larger cell. Its form is of a sort that in HSE06 is almost never as stable as charge +1, except in Ga-rich films with no In.", "r²SCAN": 294.0, "LAK": 306.0, "HSE06": 313.0}, {"member": "cell 2, site 156, In 14 (4 O)", "note": "Its form is shallow in r²SCAN, and may ionise in a larger cell. Its form lies over another that a wider search found at its site. Its form is of a sort that in HSE06 is almost never as stable as charge +1, except in Ga-rich films with no In.", "r²SCAN": 321.0, "LAK": 329.0, "HSE06": 340.0}, {"member": "cell 2, site 166, In 11 (3 O and 1 H)", "note": "Its form is shallow in r²SCAN, and may ionise in a larger cell. Its form leaves a lasting rearrangement of the film. Its form lies over another that a wider search found at its site. Its form is of a sort that in HSE06 is almost never as stable as charge +1, except in Ga-rich films with no In.", "r²SCAN": 173.0, "LAK": 194.0, "HSE06": 188.0}, {"member": "cell 3, site 109, In 24 (3 O and 1 H)", "note": "Its form is shallow in r²SCAN, and may ionise in a larger cell. Its form leaves a lasting rearrangement of the film. Its form lies over another that a wider search found at its site. Its form is of a sort that in HSE06 is almost never as stable as charge +1, except in Ga-rich films with no In.", "r²SCAN": 189.0, "LAK": 204.0, "HSE06": 212.0}, {"member": "cell 3, site 109, from a later search, In 24 (3 O and 1 H)", "note": "Its form is shallow in r²SCAN, and may ionise in a larger cell. Its form lies over another that a wider search found at its site. Its form is of a sort that in HSE06 is almost never as stable as charge +1, except in Ga-rich films with no In.", "r²SCAN": 169.0, "LAK": 171.0, "HSE06": 178.0}, {"member": "cell 3, site 109, from a later search, In 25 (4 O)", "note": "Its form is shallow in r²SCAN, and may ionise in a larger cell. Its form lies over another that a wider search found at its site. Its form is of a sort that in HSE06 is almost never as stable as charge +1, except in Ga-rich films with no In.", "r²SCAN": 191.0, "LAK": 180.0, "HSE06": 196.0}, {"member": "cell 3, site 147, In 1 (4 O)", "note": "Its form is shallow in r²SCAN, and may ionise in a larger cell. Its form is of a sort that in HSE06 is almost never as stable as charge +1, except in Ga-rich films with no In.", "r²SCAN": 100.0, "LAK": 122.0, "HSE06": 118.0}, {"member": "cell 3, site 147, In 11 (4 O)", "note": "Its form is shallow in r²SCAN, and may ionise in a larger cell. Its form is of a sort that in HSE06 is almost never as stable as charge +1, except in Ga-rich films with no In.", "r²SCAN": 194.0, "LAK": 204.0, "HSE06": 207.0}, {"member": "cell 4, site 82, In 20 (4 O)", "note": "Its form is shallow in r²SCAN, and may ionise in a larger cell. Its form is of a sort that in HSE06 is almost never as stable as charge +1, except in Ga-rich films with no In. Its form relaxes to another structure in HSE06.", "r²SCAN": 255.0, "LAK": 260.0, "HSE06": 273.0}, {"member": "cell 4, site 82, In 9 (4 O)", "note": "Its form is shallow in r²SCAN, and may ionise in a larger cell. Its form is of a sort that in HSE06 is almost never as stable as charge +1, except in Ga-rich films with no In. Its form relaxes to another structure in HSE06.", "r²SCAN": 199.0, "LAK": 203.0, "HSE06": 216.0}, {"member": "cell 5, site 141, In 42 (3 O)", "note": "Its form is shallow in r²SCAN, and may ionise in a larger cell. Its form leaves a lasting rearrangement of the film. Its form lies over another that a wider search found at its site. Its form is of a sort that in HSE06 is almost never as stable as charge +1, except in Ga-rich films with no In. Its form relaxes to another structure in HSE06.", "r²SCAN": 222.0, "LAK": 229.0, "HSE06": 236.0}, {"member": "cell 5, site 150, In 6 (3 O and 1 H)", "note": "Its form is shallow in r²SCAN, and may ionise in a larger cell. Its form lies over another that a wider search found at its site. Its form is of a sort that in HSE06 is almost never as stable as charge +1, except in Ga-rich films with no In. Its form relaxes to another structure in HSE06.", "r²SCAN": 301.0, "LAK": 317.0, "HSE06": 322.0}, {"member": "cell 5, site 150, from a later search, In 46 (3 O and 1 H)", "note": "Its form is shallow in r²SCAN, and may ionise in a larger cell. Its form is of a sort that in HSE06 is almost never as stable as charge +1, except in Ga-rich films with no In. Its form relaxes to another structure in HSE06.", "r²SCAN": 347.0, "LAK": 365.0, "HSE06": 368.0}, {"member": "cell 5, site 150, from a later search, In 6 (4 O)", "note": "Its form is shallow in r²SCAN, and may ionise in a larger cell. Its form is of a sort that in HSE06 is almost never as stable as charge +1, except in Ga-rich films with no In. Its form relaxes to another structure in HSE06.", "r²SCAN": 233.0, "LAK": 248.0, "HSE06": 247.0}, {"member": "cell 5, site 156, In 30 (4 O)", "note": "Its form is shallow in r²SCAN, and may ionise in a larger cell. Its form is of a sort that in HSE06 is almost never as stable as charge +1, except in Ga-rich films with no In.", "r²SCAN": 208.0, "LAK": 227.0, "HSE06": 225.0}, {"member": "cell 5, site 156, In 41 (4 O)", "note": "Its form is shallow in r²SCAN, and may ionise in a larger cell. Its form is of a sort that in HSE06 is almost never as stable as charge +1, except in Ga-rich films with no In.", "r²SCAN": 181.0, "LAK": 190.0, "HSE06": 193.0}, {"member": "cell 6, site 154, In 2 (4 O and 1 H)", "note": "Its form is shallow in r²SCAN, and may ionise in a larger cell. Its form is of a sort that in HSE06 is almost never as stable as charge +1, except in Ga-rich films with no In.", "r²SCAN": 208.0, "LAK": 228.0, "HSE06": 236.0}, {"member": "cell 6, site 154, In 32 (5 O)", "note": "Its form is shallow in r²SCAN, and may ionise in a larger cell. Its form is of a sort that in HSE06 is almost never as stable as charge +1, except in Ga-rich films with no In.", "r²SCAN": 164.0, "LAK": 170.0, "HSE06": 176.0}, {"member": "cell 6, site 158, In 11 (4 O)", "note": "Its form is shallow in r²SCAN, and may ionise in a larger cell. Its form is of a sort that in HSE06 is almost never as stable as charge +1, except in Ga-rich films with no In.", "r²SCAN": 166.0, "LAK": 178.0, "HSE06": 179.0}, {"member": "cell 6, site 158, In 3 (4 O)", "note": "Its form is shallow in r²SCAN, and may ionise in a larger cell. Its form is of a sort that in HSE06 is almost never as stable as charge +1, except in Ga-rich films with no In.", "r²SCAN": 276.0, "LAK": 285.0, "HSE06": 294.0}, {"member": "cell 7, site 121, In 33 (4 O)", "note": "Its form leaves a lasting rearrangement of the film. Its form is of a sort that in HSE06 is almost never as stable as charge +1, except in Ga-rich films with no In.", "r²SCAN": 306.0, "LAK": 317.0, "HSE06": 324.0}, {"member": "cell 7, site 121, In 34 (3 O and 1 H)", "note": "Its form leaves a lasting rearrangement of the film. Its form is of a sort that in HSE06 is almost never as stable as charge +1, except in Ga-rich films with no In.", "r²SCAN": 320.0, "LAK": 319.0, "HSE06": 339.0}, {"member": "cell 7, site 78, In 32 (4 O)", "note": "Its form lies over another that a wider search found at its site. Its form is of a sort that in HSE06 is almost never as stable as charge +1, except in Ga-rich films with no In.", "r²SCAN": 118.0, "LAK": 104.0, "HSE06": 121.0}, {"member": "cell 7, site 78, In 5 (3 O and 1 H)", "note": "Its form lies over another that a wider search found at its site. Its form is of a sort that in HSE06 is almost never as stable as charge +1, except in Ga-rich films with no In.", "r²SCAN": 156.0, "LAK": 168.0, "HSE06": 163.0}, {"member": "cell 8, site 113, In 15 (3 O)", "note": "Its form is shallow in r²SCAN, and may ionise in a larger cell. Its form lies over another that a wider search found at its site. Its form is of a sort that in HSE06 is almost never as stable as charge +1, except in Ga-rich films with no In.", "r²SCAN": 199.0, "LAK": 201.0, "HSE06": 215.0}, {"member": "cell 8, site 113, In 38 (5 O)", "note": "Its form is shallow in r²SCAN, and may ionise in a larger cell. Its form lies over another that a wider search found at its site. Its form is of a sort that in HSE06 is almost never as stable as charge +1, except in Ga-rich films with no In.", "r²SCAN": 233.0, "LAK": 238.0, "HSE06": 251.0}, {"member": "cell 8, site 113, from a later search, In 26 (4 O)", "note": "Its form is shallow in r²SCAN, and may ionise in a larger cell. Its form lies over another that a wider search found at its site. Its form is of a sort that in HSE06 is almost never as stable as charge +1, except in Ga-rich films with no In.", "r²SCAN": 429.0, "LAK": 438.0, "HSE06": 461.0}, {"member": "cell 8, site 97, In 29 (3 O)", "note": "Its form is shallow in r²SCAN, and may ionise in a larger cell. Its form leaves a lasting rearrangement of the film. Its form lies over another that a wider search found at its site. Its form is of a sort that in HSE06 is almost never as stable as charge +1, except in Ga-rich films with no In.", "r²SCAN": 493.0, "LAK": 507.0, "HSE06": 522.0}], "agreement": {"margin": 2.0, "all methods": {"on_each_member's_sign": {"agree": 32, "disagree": 0}, "on_each_pair's_order": {"agree": 467, "disagree": 12, "too_close_to_tell": 17}}, "LAK against r²SCAN": {"on_each_member's_sign": {"agree": 32, "disagree": 0}, "on_each_pair's_order": {"agree": 467, "disagree": 10, "too_close_to_tell": 19}, "mean_difference": 8.69, "mean_absolute_difference_as_percent_of_the_mean_size": 4.3, "mean_absolute_difference_in_changes_between_members_as_percent_of_their_mean_size": 9.2}, "HSE06 against r²SCAN": {"on_each_member's_sign": {"agree": 32, "disagree": 0}, "on_each_pair's_order": {"agree": 484, "disagree": 1, "too_close_to_tell": 11}, "mean_difference": 16.5, "mean_absolute_difference_as_percent_of_the_mean_size": 7.0, "mean_absolute_difference_in_changes_between_members_as_percent_of_their_mean_size": 7.9}}}, {"quantity": "the size of ¹⁷O's C_Q at the most changed O within 4 Å at charge −1 (with two electrons trapped on metals), in MHz", "methods_and_checks": ["Plane-wave PAW DFT in VASP 6.6.1, with the potentials In_d, Ga_d_GW, Zn, O and H, at 450 eV, in a periodic amorphous cell of about 72 metal atoms, made self-consistent at the one k-point (¼, ¼, ¼). Each run begins with a rough one in PBEsol, which in a charged cell gives a BRMIX warning, as it starts from neutral atoms. Every run is a single point at a structure that r²SCAN relaxed in our DFT code, in a cell that a learned potential had quenched. A defect's structure is a minimum from a search about one site. It needn't be the lowest there, nor its charge the stable one. The cell has one defect for about 100 O, and a uniform background cancels any charge. Its O are matched to the perfect film's by the least movement, which also names any vacant site, and a distance from the defect is from the nearest of that site and its H. r²SCAN and LAK are meta-GGAs, and HSE06 is a screened hybrid. A quadrupole coupling, as NMR sees it, is C_Q = eQV_zz/h, where V_zz is the largest principal value in size of the electric field gradient at the nucleus, with the atoms at rest and no spin. η is that tensor's asymmetry, from 0 to 1, and near 1 the sign of C_Q means little. Q is 2.85783 for ²H, −25.58 for ¹⁷O, 772 for ¹¹⁵In, 107 for ⁷¹Ga and 122 for ⁶⁷Zn, in mb (Pyykkö, Mol. Phys. 116, 1328, 2018), the last good to 8%. The cores are frozen, so their polarisation is left out. The atoms described are any H, any hydroxyl's O, the nearest metal to any H on metal and, where electrons are trapped, the nearby metal or pair of metals whose spheres gain most s electrons in r²SCAN. Beside an H, those must also match the metals that hold the electrons in our DFT code. If that leaves no O or no metal, the most changed one is added, which is that within 4 Å whose 1s level the defect moves most, up or down. In, Ga and Zn count as bonded to O within 2.65, 2.35 and 2.5 Å, and to H within 2.45, 2.2 and 2.25, and H to O within 1.3. Against PySCF's r²SCAN with all electrons in 11 small molecules, the gradients at In, Ga and Zn were on average 10 to 12% too small with the usual potentials, and 2 to 4% with semicore ones, which free the next s and p shells. With either they were about 4% too small at O, and 3% too large at H. In four cells of amorphous InGaZnO₄, semicore potentials raised In's by 10%, Ga's by 9% and Zn's by 4%. No value here is corrected for that. In five defects' cells with the usual potentials, a cutoff of 600 eV or four k-points moved an element's in r²SCAN by under 1% on average. No larger cell was tried, and no second code has repeated a film. Against seven measured couplings of Zn, Ga and O in crystalline oxides and hydroxides, r²SCAN's median miss was 20%, which misses our bar of 15%, LAK's 20% and HSE06's 18%. r²SCAN's were 20 to 26% too small at three Ga, 43% at the one Zn, and up to 17% too large at three O. With semicore potentials, which we tried afterwards, its median miss was 18%. We found none at In or H, or in a film."], "members": [{"member": "cell 1, site 102, O 123 (In4)", "note": "Its form is shallow in r²SCAN, and may ionise in a larger cell. Its form leaves a lasting rearrangement of the film. Its form is of a sort that in HSE06 is almost never as stable as charge +1, except in Ga-rich films with no In. Its form relaxes to another structure in HSE06.", "r²SCAN": 2.78, "LAK": 2.59, "HSE06": 2.95}, {"member": "cell 1, site 108, O 97 (InZn3)", "note": "Its form is shallow in r²SCAN, and may ionise in a larger cell. Its form is of a sort that in HSE06 is almost never as stable as charge +1, except in Ga-rich films with no In. Its form relaxes to another structure in HSE06.", "r²SCAN": 1.29, "LAK": 1.24, "HSE06": 1.35}, {"member": "cell 1, site 95, O 163 (In3)", "note": "Its form is shallow in r²SCAN, and may ionise in a larger cell. Its form leaves a lasting rearrangement of the film. Its form lies over another that a wider search found at its site. Its form is of a sort that in HSE06 is almost never as stable as charge +1, except in Ga-rich films with no In.", "r²SCAN": 5.22, "LAK": 4.79, "HSE06": 5.57}, {"member": "cell 1, site 95, from a later search, O 131 (In4)", "note": "Its form is shallow in r²SCAN, and may ionise in a larger cell. Its form is of a sort that in HSE06 is almost never as stable as charge +1, except in Ga-rich films with no In.", "r²SCAN": 1.92, "LAK": 1.81, "HSE06": 2.02}, {"member": "cell 2, site 156, O 126 (In2Zn)", "note": "Its form is shallow in r²SCAN, and may ionise in a larger cell. Its form lies over another that a wider search found at its site. Its form is of a sort that in HSE06 is almost never as stable as charge +1, except in Ga-rich films with no In.", "r²SCAN": 3.82, "LAK": 3.6, "HSE06": 4.07}, {"member": "cell 2, site 166, O 116 (In4)", "note": "Its form is shallow in r²SCAN, and may ionise in a larger cell. Its form leaves a lasting rearrangement of the film. Its form lies over another that a wider search found at its site. Its form is of a sort that in HSE06 is almost never as stable as charge +1, except in Ga-rich films with no In.", "r²SCAN": 3.11, "LAK": 2.84, "HSE06": 3.15}, {"member": "cell 3, site 109, O 95 (In3Zn)", "note": "Its form is shallow in r²SCAN, and may ionise in a larger cell. Its form leaves a lasting rearrangement of the film. Its form lies over another that a wider search found at its site. Its form is of a sort that in HSE06 is almost never as stable as charge +1, except in Ga-rich films with no In.", "r²SCAN": 3.42, "LAK": 3.12, "HSE06": 3.67}, {"member": "cell 3, site 109, from a later search, O 105 (In3)", "note": "Its form is shallow in r²SCAN, and may ionise in a larger cell. Its form lies over another that a wider search found at its site. Its form is of a sort that in HSE06 is almost never as stable as charge +1, except in Ga-rich films with no In.", "r²SCAN": 3.05, "LAK": 2.79, "HSE06": 3.28}, {"member": "cell 3, site 147, O 77 (In3)", "note": "Its form is shallow in r²SCAN, and may ionise in a larger cell. Its form is of a sort that in HSE06 is almost never as stable as charge +1, except in Ga-rich films with no In.", "r²SCAN": 4.77, "LAK": 4.45, "HSE06": 5.21}, {"member": "cell 4, site 82, O 150 (In2Zn)", "note": "Its form is shallow in r²SCAN, and may ionise in a larger cell. Its form is of a sort that in HSE06 is almost never as stable as charge +1, except in Ga-rich films with no In. Its form relaxes to another structure in HSE06.", "r²SCAN": 4.82, "LAK": 4.52, "HSE06": 5.03}, {"member": "cell 5, site 141, O 134 (In3)", "note": "Its form is shallow in r²SCAN, and may ionise in a larger cell. Its form leaves a lasting rearrangement of the film. Its form lies over another that a wider search found at its site. Its form is of a sort that in HSE06 is almost never as stable as charge +1, except in Ga-rich films with no In. Its form relaxes to another structure in HSE06.", "r²SCAN": 3.41, "LAK": 3.05, "HSE06": 3.69}, {"member": "cell 5, site 150, O 117 (In3)", "note": "Its form is shallow in r²SCAN, and may ionise in a larger cell. Its form lies over another that a wider search found at its site. Its form is of a sort that in HSE06 is almost never as stable as charge +1, except in Ga-rich films with no In. Its form relaxes to another structure in HSE06.", "r²SCAN": 3.91, "LAK": 3.58, "HSE06": 4.16}, {"member": "cell 5, site 150, from a later search, O 93 (In4)", "note": "Its form is shallow in r²SCAN, and may ionise in a larger cell. Its form is of a sort that in HSE06 is almost never as stable as charge +1, except in Ga-rich films with no In. Its form relaxes to another structure in HSE06.", "r²SCAN": 1.66, "LAK": 1.59, "HSE06": 1.68}, {"member": "cell 5, site 156, O 117 (In4)", "note": "Its form is shallow in r²SCAN, and may ionise in a larger cell. Its form is of a sort that in HSE06 is almost never as stable as charge +1, except in Ga-rich films with no In.", "r²SCAN": 2.23, "LAK": 2.06, "HSE06": 2.37}, {"member": "cell 6, site 154, O 74 (In3Zn)", "note": "Its form is shallow in r²SCAN, and may ionise in a larger cell. Its form is of a sort that in HSE06 is almost never as stable as charge +1, except in Ga-rich films with no In.", "r²SCAN": 1.2, "LAK": 1.17, "HSE06": 1.26}, {"member": "cell 6, site 158, O 106 (InZn3)", "note": "Its form is shallow in r²SCAN, and may ionise in a larger cell. Its form is of a sort that in HSE06 is almost never as stable as charge +1, except in Ga-rich films with no In.", "r²SCAN": 2.69, "LAK": 2.55, "HSE06": 2.8}, {"member": "cell 6, site 77, O 120 (In2Zn)", "note": "Its form is shallow in r²SCAN, and may ionise in a larger cell. Its form lies over another that a wider search found at its site. Its form is of a sort that in HSE06 is almost never as stable as charge +1, except in Ga-rich films with no In.", "r²SCAN": 4.66, "LAK": 4.42, "HSE06": 5.0}, {"member": "cell 7, site 121, O 142 (In3Zn)", "note": "Its form leaves a lasting rearrangement of the film. Its form is of a sort that in HSE06 is almost never as stable as charge +1, except in Ga-rich films with no In.", "r²SCAN": 2.33, "LAK": 2.22, "HSE06": 2.44}, {"member": "cell 7, site 78, O 150 (In3)", "note": "Its form lies over another that a wider search found at its site. Its form is of a sort that in HSE06 is almost never as stable as charge +1, except in Ga-rich films with no In.", "r²SCAN": 5.29, "LAK": 4.96, "HSE06": 5.59}, {"member": "cell 8, site 113, O 72 (In2Zn)", "note": "Its form is shallow in r²SCAN, and may ionise in a larger cell. Its form lies over another that a wider search found at its site. Its form is of a sort that in HSE06 is almost never as stable as charge +1, except in Ga-rich films with no In.", "r²SCAN": 3.53, "LAK": 3.26, "HSE06": 3.69}, {"note": "Its form is shallow in r²SCAN, and may ionise in a larger cell. Its form lies over another that a wider search found at its site. Its form is of a sort that in HSE06 is almost never as stable as charge +1, except in Ga-rich films with no In.", "r²SCAN": 2.49, "LAK": 2.39, "HSE06": 2.51}, {"member": "cell 8, site 97, O 164 (Zn3)", "note": "Its form is shallow in r²SCAN, and may ionise in a larger cell. Its form leaves a lasting rearrangement of the film. Its form lies over another that a wider search found at its site. Its form is of a sort that in HSE06 is almost never as stable as charge +1, except in Ga-rich films with no In.", "r²SCAN": 4.45, "LAK": 4.11, "HSE06": 4.62}], "agreement": {"margin": 0.02, "all methods": {"on_each_member's_sign": {"agree": 22, "disagree": 0}, "on_each_pair's_order": {"agree": 224, "disagree": 2, "too_close_to_tell": 5}}, "LAK against r²SCAN": {"on_each_member's_sign": {"agree": 22, "disagree": 0}, "on_each_pair's_order": {"agree": 229, "disagree": 0, "too_close_to_tell": 2}, "mean_difference": -0.225, "mean_absolute_difference_as_percent_of_the_mean_size": 6.9, "mean_absolute_difference_in_changes_between_members_as_percent_of_their_mean_size": 9.0}, "HSE06 against r²SCAN": {"on_each_member's_sign": {"agree": 22, "disagree": 0}, "on_each_pair's_order": {"agree": 225, "disagree": 2, "too_close_to_tell": 4}, "mean_difference": 0.185, "mean_absolute_difference_as_percent_of_the_mean_size": 5.6, "mean_absolute_difference_in_changes_between_members_as_percent_of_their_mean_size": 9.2}}}, {"quantity": "the size of ¹⁷O's C_Q at the most changed O within 4 Å at charge +1, in MHz", "methods_and_checks": ["Plane-wave PAW DFT in VASP 6.6.1, with the potentials In_d, Ga_d_GW, Zn, O and H, at 450 eV, in a periodic amorphous cell of about 72 metal atoms, made self-consistent at the one k-point (¼, ¼, ¼). Each run begins with a rough one in PBEsol, which in a charged cell gives a BRMIX warning, as it starts from neutral atoms. Every run is a single point at a structure that r²SCAN relaxed in our DFT code, in a cell that a learned potential had quenched. A defect's structure is a minimum from a search about one site. It needn't be the lowest there, nor its charge the stable one. The cell has one defect for about 100 O, and a uniform background cancels any charge. Its O are matched to the perfect film's by the least movement, which also names any vacant site, and a distance from the defect is from the nearest of that site and its H. r²SCAN and LAK are meta-GGAs, and HSE06 is a screened hybrid. A quadrupole coupling, as NMR sees it, is C_Q = eQV_zz/h, where V_zz is the largest principal value in size of the electric field gradient at the nucleus, with the atoms at rest and no spin. η is that tensor's asymmetry, from 0 to 1, and near 1 the sign of C_Q means little. Q is 2.85783 for ²H, −25.58 for ¹⁷O, 772 for ¹¹⁵In, 107 for ⁷¹Ga and 122 for ⁶⁷Zn, in mb (Pyykkö, Mol. Phys. 116, 1328, 2018), the last good to 8%. The cores are frozen, so their polarisation is left out. The atoms described are any H, any hydroxyl's O, the nearest metal to any H on metal and, where electrons are trapped, the nearby metal or pair of metals whose spheres gain most s electrons in r²SCAN. Beside an H, those must also match the metals that hold the electrons in our DFT code. If that leaves no O or no metal, the most changed one is added, which is that within 4 Å whose 1s level the defect moves most, up or down. In, Ga and Zn count as bonded to O within 2.65, 2.35 and 2.5 Å, and to H within 2.45, 2.2 and 2.25, and H to O within 1.3. Against PySCF's r²SCAN with all electrons in 11 small molecules, the gradients at In, Ga and Zn were on average 10 to 12% too small with the usual potentials, and 2 to 4% with semicore ones, which free the next s and p shells. With either they were about 4% too small at O, and 3% too large at H. In four cells of amorphous InGaZnO₄, semicore potentials raised In's by 10%, Ga's by 9% and Zn's by 4%. No value here is corrected for that. In five defects' cells with the usual potentials, a cutoff of 600 eV or four k-points moved an element's in r²SCAN by under 1% on average. No larger cell was tried, and no second code has repeated a film. Against seven measured couplings of Zn, Ga and O in crystalline oxides and hydroxides, r²SCAN's median miss was 20%, which misses our bar of 15%, LAK's 20% and HSE06's 18%. r²SCAN's were 20 to 26% too small at three Ga, 43% at the one Zn, and up to 17% too large at three O. With semicore potentials, which we tried afterwards, its median miss was 18%. We found none at In or H, or in a film."], "members": [{"member": "cell 1, site 102, O 155 (In3Zn)", "note": "Its form leaves a lasting rearrangement of the film.", "r²SCAN": 2.9, "LAK": 2.75, "HSE06": 3.05}, {"member": "cell 1, site 108, O 93 (In3)", "r²SCAN": 4.56, "LAK": 4.19, "HSE06": 4.81}, {"member": "cell 1, site 95, O 106 (In4)", "r²SCAN": 1.61, "LAK": 1.43, "HSE06": 1.8}, {"member": "cell 2, site 156, O 126 (In2Zn)", "r²SCAN": 5.46, "LAK": 4.92, "HSE06": 5.77}, {"member": "cell 2, site 166, O 116 (In4)", "r²SCAN": 2.35, "LAK": 2.16, "HSE06": 2.53}, {"member": "cell 2, site 93, O 153 (In4)", "r²SCAN": 2.12, "LAK": 2.13, "HSE06": 2.12}, {"member": "cell 3, site 109, O 151 (In3Zn)", "r²SCAN": 2.15, "LAK": 2.03, "HSE06": 2.22}, {"member": "cell 3, site 147, O 77 (In3)", "note": "Its form leaves a lasting rearrangement of the film. Its form relaxes to another structure in HSE06.", "r²SCAN": 3.99, "LAK": 3.63, "HSE06": 4.24}, {"member": "cell 3, site 156, O 151 (In3Zn)", "r²SCAN": 2.69, "LAK": 2.56, "HSE06": 2.77}, {"member": "cell 4, site 144, O 91 (In4)", "r²SCAN": 1.93, "LAK": 1.75, "HSE06": 2.08}, {"member": "cell 4, site 160, O 119 (In3Zn)", "r²SCAN": 0.89, "LAK": 0.89, "HSE06": 0.83}, {"member": "cell 4, site 82, O 133 (Zn4)", "r²SCAN": 0.64, "LAK": 0.66, "HSE06": 0.61}, {"member": "cell 5, site 141, O 119 (In4)", "note": "Its form leaves a lasting rearrangement of the film.", "r²SCAN": 3.14, "LAK": 3.0, "HSE06": 3.23}, {"member": "cell 5, site 150, O 138 (In4Zn)", "note": "Its form relaxes to another structure in HSE06.", "r²SCAN": 1.79, "LAK": 1.69, "HSE06": 1.86}, {"member": "cell 5, site 156, O 148 (In3)", "note": "Its form relaxes to another structure in HSE06.", "r²SCAN": 4.41, "LAK": 4.08, "HSE06": 4.66}, {"member": "cell 6, site 154, O 74 (In3)", "r²SCAN": 4.4, "LAK": 4.03, "HSE06": 4.68}, {"member": "cell 6, site 158, O 115 (In3Zn)", "r²SCAN": 1.55, "LAK": 1.41, "HSE06": 1.63}, {"note": "Its form lies over another that a wider search found at its site."}, {"member": "cell 7, site 121, O 114 (In3)", "note": "Its form leaves a lasting rearrangement of the film. Its form lies over another that a wider search found at its site.", "r²SCAN": 4.84, "LAK": 4.47, "HSE06": 5.1}, {"member": "cell 7, site 147, O 156 (In4)", "r²SCAN": 1.8, "LAK": 1.69, "HSE06": 1.91}, {"member": "cell 7, site 78, O 142 (In3Zn)", "note": "Its form leaves a lasting rearrangement of the film.", "r²SCAN": 3.04, "LAK": 2.87, "HSE06": 3.14}, {"member": "cell 8, site 105, O 160 (In4)", "r²SCAN": 2.14, "LAK": 1.95, "HSE06": 2.27}, {"member": "cell 8, site 113, O 87 (In3)", "note": "Its form leaves a lasting rearrangement of the film.", "r²SCAN": 4.56, "LAK": 4.22, "HSE06": 4.83}, {"member": "cell 8, site 97, O 100 (InZn2)", "note": "Its form leaves a lasting rearrangement of the film.", "r²SCAN": 3.5, "LAK": 3.18, "HSE06": 3.74}]}, {"quantity": "the size of ⁶⁷Zn's C_Q at a metal with a share of the trapped electrons at charge −1 (with two electrons trapped on metals), in MHz", "methods_and_checks": ["Plane-wave PAW DFT in VASP 6.6.1, with the potentials In_d, Ga_d_GW, Zn, O and H, at 450 eV, in a periodic amorphous cell of about 72 metal atoms, made self-consistent at the one k-point (¼, ¼, ¼). Each run begins with a rough one in PBEsol, which in a charged cell gives a BRMIX warning, as it starts from neutral atoms. Every run is a single point at a structure that r²SCAN relaxed in our DFT code, in a cell that a learned potential had quenched. A defect's structure is a minimum from a search about one site. It needn't be the lowest there, nor its charge the stable one. The cell has one defect for about 100 O, and a uniform background cancels any charge. Its O are matched to the perfect film's by the least movement, which also names any vacant site, and a distance from the defect is from the nearest of that site and its H. r²SCAN and LAK are meta-GGAs, and HSE06 is a screened hybrid. A quadrupole coupling, as NMR sees it, is C_Q = eQV_zz/h, where V_zz is the largest principal value in size of the electric field gradient at the nucleus, with the atoms at rest and no spin. η is that tensor's asymmetry, from 0 to 1, and near 1 the sign of C_Q means little. Q is 2.85783 for ²H, −25.58 for ¹⁷O, 772 for ¹¹⁵In, 107 for ⁷¹Ga and 122 for ⁶⁷Zn, in mb (Pyykkö, Mol. Phys. 116, 1328, 2018), the last good to 8%. The cores are frozen, so their polarisation is left out. The atoms described are any H, any hydroxyl's O, the nearest metal to any H on metal and, where electrons are trapped, the nearby metal or pair of metals whose spheres gain most s electrons in r²SCAN. Beside an H, those must also match the metals that hold the electrons in our DFT code. If that leaves no O or no metal, the most changed one is added, which is that within 4 Å whose 1s level the defect moves most, up or down. In, Ga and Zn count as bonded to O within 2.65, 2.35 and 2.5 Å, and to H within 2.45, 2.2 and 2.25, and H to O within 1.3. Against PySCF's r²SCAN with all electrons in 11 small molecules, the gradients at In, Ga and Zn were on average 10 to 12% too small with the usual potentials, and 2 to 4% with semicore ones, which free the next s and p shells. With either they were about 4% too small at O, and 3% too large at H. In four cells of amorphous InGaZnO₄, semicore potentials raised In's by 10%, Ga's by 9% and Zn's by 4%. No value here is corrected for that. In five defects' cells with the usual potentials, a cutoff of 600 eV or four k-points moved an element's in r²SCAN by under 1% on average. No larger cell was tried, and no second code has repeated a film. Against seven measured couplings of Zn, Ga and O in crystalline oxides and hydroxides, r²SCAN's median miss was 20%, which misses our bar of 15%, LAK's 20% and HSE06's 18%. r²SCAN's were 20 to 26% too small at three Ga, 43% at the one Zn, and up to 17% too large at three O. With semicore potentials, which we tried afterwards, its median miss was 18%. We found none at In or H, or in a film."], "members": [{"member": "cell 1, site 108, Zn 66 (3 O)", "note": "Its form is shallow in r²SCAN, and may ionise in a larger cell. Its form is of a sort that in HSE06 is almost never as stable as charge +1, except in Ga-rich films with no In. Its form relaxes to another structure in HSE06.", "r²SCAN": 22.9, "LAK": 23.5, "HSE06": 23.6}, {"member": "cell 2, site 156, Zn 69 (3 O)", "note": "Its form is shallow in r²SCAN, and may ionise in a larger cell. Its form lies over another that a wider search found at its site. Its form is of a sort that in HSE06 is almost never as stable as charge +1, except in Ga-rich films with no In.", "r²SCAN": 26.2, "LAK": 27.2, "HSE06": 27.2}, {"member": "cell 3, site 109, Zn 48 (3 O)", "note": "Its form is shallow in r²SCAN, and may ionise in a larger cell. Its form leaves a lasting rearrangement of the film. Its form lies over another that a wider search found at its site. Its form is of a sort that in HSE06 is almost never as stable as charge +1, except in Ga-rich films with no In.", "r²SCAN": 29.0, "LAK": 30.1, "HSE06": 30.4}, {"member": "cell 6, site 77, Zn 48 (3 O)", "note": "Its form is shallow in r²SCAN, and may ionise in a larger cell. Its form lies over another that a wider search found at its site. Its form is of a sort that in HSE06 is almost never as stable as charge +1, except in Ga-rich films with no In.", "r²SCAN": 12.6, "LAK": 12.9, "HSE06": 13.4}, {"member": "cell 6, site 77, Zn 64 (3 O)", "note": "Its form is shallow in r²SCAN, and may ionise in a larger cell. Its form lies over another that a wider search found at its site. Its form is of a sort that in HSE06 is almost never as stable as charge +1, except in Ga-rich films with no In.", "r²SCAN": 10.8, "LAK": 10.5, "HSE06": 10.3}], "agreement": {"margin": 0.2, "all methods": {"on_each_member's_sign": {"agree": 5, "disagree": 0}, "on_each_pair's_order": {"agree": 10, "disagree": 0}}, "LAK against r²SCAN": {"on_each_member's_sign": {"agree": 5, "disagree": 0}, "on_each_pair's_order": {"agree": 10, "disagree": 0}, "mean_difference": 0.54, "mean_absolute_difference_as_percent_of_the_mean_size": 3.3, "mean_absolute_difference_in_changes_between_members_as_percent_of_their_mean_size": 7.0}, "HSE06 against r²SCAN": {"on_each_member's_sign": {"agree": 5, "disagree": 0}, "on_each_pair's_order": {"agree": 10, "disagree": 0}, "mean_difference": 0.68, "mean_absolute_difference_as_percent_of_the_mean_size": 4.3, "mean_absolute_difference_in_changes_between_members_as_percent_of_their_mean_size": 8.2}}}, {"quantity": "the size of ⁶⁷Zn's C_Q at the nearest metal to an H on metal at charge +1, in MHz", "methods_and_checks": ["Plane-wave PAW DFT in VASP 6.6.1, with the potentials In_d, Ga_d_GW, Zn, O and H, at 450 eV, in a periodic amorphous cell of about 72 metal atoms, made self-consistent at the one k-point (¼, ¼, ¼). Each run begins with a rough one in PBEsol, which in a charged cell gives a BRMIX warning, as it starts from neutral atoms. Every run is a single point at a structure that r²SCAN relaxed in our DFT code, in a cell that a learned potential had quenched. A defect's structure is a minimum from a search about one site. It needn't be the lowest there, nor its charge the stable one. The cell has one defect for about 100 O, and a uniform background cancels any charge. Its O are matched to the perfect film's by the least movement, which also names any vacant site, and a distance from the defect is from the nearest of that site and its H. r²SCAN and LAK are meta-GGAs, and HSE06 is a screened hybrid. A quadrupole coupling, as NMR sees it, is C_Q = eQV_zz/h, where V_zz is the largest principal value in size of the electric field gradient at the nucleus, with the atoms at rest and no spin. η is that tensor's asymmetry, from 0 to 1, and near 1 the sign of C_Q means little. Q is 2.85783 for ²H, −25.58 for ¹⁷O, 772 for ¹¹⁵In, 107 for ⁷¹Ga and 122 for ⁶⁷Zn, in mb (Pyykkö, Mol. Phys. 116, 1328, 2018), the last good to 8%. The cores are frozen, so their polarisation is left out. The atoms described are any H, any hydroxyl's O, the nearest metal to any H on metal and, where electrons are trapped, the nearby metal or pair of metals whose spheres gain most s electrons in r²SCAN. Beside an H, those must also match the metals that hold the electrons in our DFT code. If that leaves no O or no metal, the most changed one is added, which is that within 4 Å whose 1s level the defect moves most, up or down. In, Ga and Zn count as bonded to O within 2.65, 2.35 and 2.5 Å, and to H within 2.45, 2.2 and 2.25, and H to O within 1.3. Against PySCF's r²SCAN with all electrons in 11 small molecules, the gradients at In, Ga and Zn were on average 10 to 12% too small with the usual potentials, and 2 to 4% with semicore ones, which free the next s and p shells. With either they were about 4% too small at O, and 3% too large at H. In four cells of amorphous InGaZnO₄, semicore potentials raised In's by 10%, Ga's by 9% and Zn's by 4%. No value here is corrected for that. In five defects' cells with the usual potentials, a cutoff of 600 eV or four k-points moved an element's in r²SCAN by under 1% on average. No larger cell was tried, and no second code has repeated a film. Against seven measured couplings of Zn, Ga and O in crystalline oxides and hydroxides, r²SCAN's median miss was 20%, which misses our bar of 15%, LAK's 20% and HSE06's 18%. r²SCAN's were 20 to 26% too small at three Ga, 43% at the one Zn, and up to 17% too large at three O. With semicore potentials, which we tried afterwards, its median miss was 18%. We found none at In or H, or in a film."], "members": [{"member": "cell 1, site 108, Zn 66 (4 O and 1 H)", "r²SCAN": 15.6, "LAK": 15.8, "HSE06": 16.1}, {"member": "cell 2, site 156, Zn 48 (3 O and 1 H)", "r²SCAN": 21.4, "LAK": 21.2, "HSE06": 21.5}, {"member": "cell 2, site 166, Zn 65 (3 O and 1 H)", "r²SCAN": 20.5, "LAK": 20.9, "HSE06": 21.4}, {"member": "cell 4, site 144, Zn 69 (3 O and 1 H)", "r²SCAN": 34.2, "LAK": 34.4, "HSE06": 34.7}, {"member": "cell 4, site 160, Zn 51 (4 O and 1 H)", "r²SCAN": 27.2, "LAK": 27.9, "HSE06": 28.6}, {"member": "cell 5, site 141, Zn 67 (3 O and 1 H)", "note": "Its form leaves a lasting rearrangement of the film.", "r²SCAN": 34.9, "LAK": 35.6, "HSE06": 35.5}, {"member": "cell 6, site 77, Zn 71 (3 O and 1 H)", "note": "Its form lies over another that a wider search found at its site."}]}, {"quantity": "the size of ⁶⁷Zn's C_Q at the nearest metal to an H on metal at charge −1 (with two electrons trapped on metals), in MHz", "methods_and_checks": ["Plane-wave PAW DFT in VASP 6.6.1, with the potentials In_d, Ga_d_GW, Zn, O and H, at 450 eV, in a periodic amorphous cell of about 72 metal atoms, made self-consistent at the one k-point (¼, ¼, ¼). Each run begins with a rough one in PBEsol, which in a charged cell gives a BRMIX warning, as it starts from neutral atoms. Every run is a single point at a structure that r²SCAN relaxed in our DFT code, in a cell that a learned potential had quenched. A defect's structure is a minimum from a search about one site. It needn't be the lowest there, nor its charge the stable one. The cell has one defect for about 100 O, and a uniform background cancels any charge. Its O are matched to the perfect film's by the least movement, which also names any vacant site, and a distance from the defect is from the nearest of that site and its H. r²SCAN and LAK are meta-GGAs, and HSE06 is a screened hybrid. A quadrupole coupling, as NMR sees it, is C_Q = eQV_zz/h, where V_zz is the largest principal value in size of the electric field gradient at the nucleus, with the atoms at rest and no spin. η is that tensor's asymmetry, from 0 to 1, and near 1 the sign of C_Q means little. Q is 2.85783 for ²H, −25.58 for ¹⁷O, 772 for ¹¹⁵In, 107 for ⁷¹Ga and 122 for ⁶⁷Zn, in mb (Pyykkö, Mol. Phys. 116, 1328, 2018), the last good to 8%. The cores are frozen, so their polarisation is left out. The atoms described are any H, any hydroxyl's O, the nearest metal to any H on metal and, where electrons are trapped, the nearby metal or pair of metals whose spheres gain most s electrons in r²SCAN. Beside an H, those must also match the metals that hold the electrons in our DFT code. If that leaves no O or no metal, the most changed one is added, which is that within 4 Å whose 1s level the defect moves most, up or down. In, Ga and Zn count as bonded to O within 2.65, 2.35 and 2.5 Å, and to H within 2.45, 2.2 and 2.25, and H to O within 1.3. Against PySCF's r²SCAN with all electrons in 11 small molecules, the gradients at In, Ga and Zn were on average 10 to 12% too small with the usual potentials, and 2 to 4% with semicore ones, which free the next s and p shells. With either they were about 4% too small at O, and 3% too large at H. In four cells of amorphous InGaZnO₄, semicore potentials raised In's by 10%, Ga's by 9% and Zn's by 4%. No value here is corrected for that. In five defects' cells with the usual potentials, a cutoff of 600 eV or four k-points moved an element's in r²SCAN by under 1% on average. No larger cell was tried, and no second code has repeated a film. Against seven measured couplings of Zn, Ga and O in crystalline oxides and hydroxides, r²SCAN's median miss was 20%, which misses our bar of 15%, LAK's 20% and HSE06's 18%. r²SCAN's were 20 to 26% too small at three Ga, 43% at the one Zn, and up to 17% too large at three O. With semicore potentials, which we tried afterwards, its median miss was 18%. We found none at In or H, or in a film."], "members": [{"member": "cell 1, site 108, Zn 69 (3 O and 1 H)", "note": "Its form is shallow in r²SCAN, and may ionise in a larger cell. Its form is of a sort that in HSE06 is almost never as stable as charge +1, except in Ga-rich films with no In. Its form relaxes to another structure in HSE06.", "r²SCAN": 31.1, "LAK": 31.7, "HSE06": 31.5}, {"member": "cell 2, site 156, Zn 48 (3 O and 1 H)", "note": "Its form is shallow in r²SCAN, and may ionise in a larger cell. Its form lies over another that a wider search found at its site. Its form is of a sort that in HSE06 is almost never as stable as charge +1, except in Ga-rich films with no In.", "r²SCAN": 19.9, "HSE06": 20.3}, {"member": "cell 2, site 166, Zn 65 (3 O and 1 H)", "note": "Its form is shallow in r²SCAN, and may ionise in a larger cell. Its form leaves a lasting rearrangement of the film. Its form lies over another that a wider search found at its site. Its form is of a sort that in HSE06 is almost never as stable as charge +1, except in Ga-rich films with no In.", "r²SCAN": 21.2, "LAK": 21.5, "HSE06": 21.8}, {"member": "cell 4, site 82, Zn 59 (3 O and 1 H)", "note": "Its form is shallow in r²SCAN, and may ionise in a larger cell. Its form is of a sort that in HSE06 is almost never as stable as charge +1, except in Ga-rich films with no In. Its form relaxes to another structure in HSE06.", "r²SCAN": 16.4, "LAK": 16.8, "HSE06": 16.8}, {"member": "cell 5, site 141, Zn 67 (3 O and 1 H)", "note": "Its form is shallow in r²SCAN, and may ionise in a larger cell. Its form leaves a lasting rearrangement of the film. Its form lies over another that a wider search found at its site. Its form is of a sort that in HSE06 is almost never as stable as charge +1, except in Ga-rich films with no In. Its form relaxes to another structure in HSE06.", "r²SCAN": 18.4, "LAK": 18.8, "HSE06": 19.4}, {"member": "cell 7, site 121, Zn 56 (4 O and 1 H)", "note": "Its form leaves a lasting rearrangement of the film. Its form is of a sort that in HSE06 is almost never as stable as charge +1, except in Ga-rich films with no In.", "r²SCAN": 9.3, "LAK": 9.6, "HSE06": 9.7}, {"member": "cell 7, site 78, Zn 60 (4 O and 1 H)", "note": "Its form lies over another that a wider search found at its site. Its form is of a sort that in HSE06 is almost never as stable as charge +1, except in Ga-rich films with no In.", "r²SCAN": 12.2, "LAK": 12.3, "HSE06": 12.1}, {"member": "cell 8, site 113, from a later search, Zn 51 (3 O and 1 H)", "note": "Its form is shallow in r²SCAN, and may ionise in a larger cell. Its form lies over another that a wider search found at its site. Its form is of a sort that in HSE06 is almost never as stable as charge +1, except in Ga-rich films with no In.", "r²SCAN": 23.2, "LAK": 23.6, "HSE06": 23.4}]}]}